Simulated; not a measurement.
{"series": "recombinative desorption, as the face changes (reaction: F* + H* → HF(g); crystal: Si; cover of the other sites: H; site's atoms: Si and Ge)", "what_changes": "the face", "about": "These values are gathered from the members' own records, and the series may have further members that aren't given here. A pair of members is compared in the methods that have both. The methods disagree on it if two put it in opposite orders, each by more than any stated margin, and it's otherwise too close to tell if one is within that margin. Signs are counted likewise. A percentage is null where the mean size is within the margin. Agreement between methods doesn't show that they're right.", "quantities": [{"quantity": "the barrier from the lowest earlier minimum on the surface to the saddle, in eV", "methods_and_checks": ["Plane-wave PAW DFT on slabs in VASP 6.6.1, with no zero-point terms. A learned potential proposed the structures, r²SCAN+rVV10 converged them, and any other method is a single point on those. This sort of step missed our check against measurements. Against 6 measured barriers to the desorption of H₂ from Si, Ge and diamond, and of HCl and HBr from Ge, with zero-point terms added and the lowest of our mechanisms for each, r²SCAN+rVV10 was off by 0.33 eV on average (15% of their mean size), and too high in 4. On the same structures the error was 0.34 eV (15%) in HSE06-D3(BJ), 0.43 eV (19%) in rev-vdW-DF2, 0.49 eV (21%) in RPBE. Of 8 differences over 0.3 eV between those cases, r²SCAN+rVV10 had the right sign in 8, and was off by 0.63 eV (39%) on average. Most of the references rest on desorption peaks with an assumed prefactor, and are uncertain by about 15%. The largest misses, on diamond, are each for one mechanism. These checks, and any counts of repeated searches, are from calculations in our DFT code, another code. On our DFT code's structures for 81 cases, VASP's barriers and energies differed from that code's by a mean 0.016 eV in r²SCAN+rVV10 (1.4% of their mean size), by 0.009 eV or less in HSE06-D3(BJ) and RPBE (under 1%), and by 0.031 eV in rev-vdW-DF2 (3%). In the 38 quickest of 64 cases that were repeated whole, r²SCAN+rVV10's values differed by a median 0.013 eV (1%). But three of those searches ended with another path or site, and had values up to fourfold, or 1.5 eV, apart. RPBE has no dispersion term, so can put a state that dispersion binds, as it does a large adsorbed molecule, far too high. The methods' agreement is therefore also counted without it. A value “on a cluster” is a hybrid's on the slab, corrected to the named method on a cluster that is cut from it, and so isn't independent of that hybrid's."], "members": [{"member": "(001)-2×1, at the two atoms of one dimer (Si–F and Ge–H)", "r²SCAN+rVV10": 2.55, "HSE06-D3(BJ)": 2.51, "rev-vdW-DF2": 2.29, "RPBE": 2.34, "ωB97M-V on a cluster": 2.64}, {"member": "(110), at two bonded surface atoms (Si–F and Ge–H)", "r²SCAN+rVV10": 2.79, "CCSD(T) on a cluster": 3.01, "HSE06-D3(BJ)": 2.79, "rev-vdW-DF2": 2.56, "RPBE": 2.61, "ωB97M-V on a cluster": 2.92}], "agreement": {"margin": 0.03, "all methods but RPBE and ωB97M-V on a cluster and CCSD(T) on a cluster": {"on_each_member's_sign": {"agree": 2, "disagree": 0}, "on_each_pair's_order": {"agree": 1, "disagree": 0}}, "all methods": {"on_each_member's_sign": {"agree": 2, "disagree": 0}, "on_each_pair's_order": {"agree": 1, "disagree": 0}}, "HSE06-D3(BJ) against r²SCAN+rVV10": {"on_each_member's_sign": {"agree": 2, "disagree": 0}, "on_each_pair's_order": {"agree": 1, "disagree": 0}, "mean_difference": -0.02, "mean_absolute_difference_as_percent_of_the_mean_size": 0.7, "mean_absolute_difference_in_changes_between_members_as_percent_of_their_mean_size": 16.7}, "rev-vdW-DF2 against r²SCAN+rVV10": {"on_each_member's_sign": {"agree": 2, "disagree": 0}, "on_each_pair's_order": {"agree": 1, "disagree": 0}, "mean_difference": -0.245, "mean_absolute_difference_as_percent_of_the_mean_size": 9.2, "mean_absolute_difference_in_changes_between_members_as_percent_of_their_mean_size": 12.5}, "RPBE against r²SCAN+rVV10": {"on_each_member's_sign": {"agree": 2, "disagree": 0}, "on_each_pair's_order": {"agree": 1, "disagree": 0}, "mean_difference": -0.195, "mean_absolute_difference_as_percent_of_the_mean_size": 7.3, "mean_absolute_difference_in_changes_between_members_as_percent_of_their_mean_size": 12.5}, "ωB97M-V on a cluster against r²SCAN+rVV10": {"on_each_member's_sign": {"agree": 2, "disagree": 0}, "on_each_pair's_order": {"agree": 1, "disagree": 0}, "mean_difference": 0.11, "mean_absolute_difference_as_percent_of_the_mean_size": 4.1, "mean_absolute_difference_in_changes_between_members_as_percent_of_their_mean_size": 16.7}}}, {"quantity": "the largest rise on the whole way from the reactants to the products, any desorption included, in eV", "methods_and_checks": ["Plane-wave PAW DFT on slabs in VASP 6.6.1, with no zero-point terms. A learned potential proposed the structures, r²SCAN+rVV10 converged them, and any other method is a single point on those. This sort of step missed our check against measurements. Against 6 measured barriers to the desorption of H₂ from Si, Ge and diamond, and of HCl and HBr from Ge, with zero-point terms added and the lowest of our mechanisms for each, r²SCAN+rVV10 was off by 0.33 eV on average (15% of their mean size), and too high in 4. On the same structures the error was 0.34 eV (15%) in HSE06-D3(BJ), 0.43 eV (19%) in rev-vdW-DF2, 0.49 eV (21%) in RPBE. Of 8 differences over 0.3 eV between those cases, r²SCAN+rVV10 had the right sign in 8, and was off by 0.63 eV (39%) on average. Most of the references rest on desorption peaks with an assumed prefactor, and are uncertain by about 15%. The largest misses, on diamond, are each for one mechanism. These checks, and any counts of repeated searches, are from calculations in our DFT code, another code. On our DFT code's structures for 81 cases, VASP's barriers and energies differed from that code's by a mean 0.016 eV in r²SCAN+rVV10 (1.4% of their mean size), by 0.009 eV or less in HSE06-D3(BJ) and RPBE (under 1%), and by 0.031 eV in rev-vdW-DF2 (3%). In the 38 quickest of 64 cases that were repeated whole, r²SCAN+rVV10's values differed by a median 0.013 eV (1%). But three of those searches ended with another path or site, and had values up to fourfold, or 1.5 eV, apart. RPBE has no dispersion term, so can put a state that dispersion binds, as it does a large adsorbed molecule, far too high. The methods' agreement is therefore also counted without it. A value “on a cluster” is a hybrid's on the slab, corrected to the named method on a cluster that is cut from it, and so isn't independent of that hybrid's."], "members": [{"member": "(001)-2×1, at the two atoms of one dimer (Si–F and Ge–H)", "r²SCAN+rVV10": 2.87, "HSE06-D3(BJ)": 2.7, "rev-vdW-DF2": 2.52, "RPBE": 2.34, "ωB97M-V on a cluster": 2.9}, {"member": "(110), at two bonded surface atoms (Si–F and Ge–H)", "r²SCAN+rVV10": 2.89, "CCSD(T) on a cluster": 3.01, "HSE06-D3(BJ)": 2.79, "rev-vdW-DF2": 2.56, "RPBE": 2.61, "ωB97M-V on a cluster": 2.92}], "agreement": {"margin": 0.03, "all methods but RPBE and ωB97M-V on a cluster and CCSD(T) on a cluster": {"on_each_member's_sign": {"agree": 2, "disagree": 0}, "on_each_pair's_order": {"agree": 0, "disagree": 0, "too_close_to_tell": 1}}, "all methods": {"on_each_member's_sign": {"agree": 2, "disagree": 0}, "on_each_pair's_order": {"agree": 0, "disagree": 0, "too_close_to_tell": 1}}, "HSE06-D3(BJ) against r²SCAN+rVV10": {"on_each_member's_sign": {"agree": 2, "disagree": 0}, "on_each_pair's_order": {"agree": 0, "disagree": 0, "too_close_to_tell": 1}, "mean_difference": -0.135, "mean_absolute_difference_as_percent_of_the_mean_size": 4.7, "mean_absolute_difference_in_changes_between_members_as_percent_of_their_mean_size": null}, "rev-vdW-DF2 against r²SCAN+rVV10": {"on_each_member's_sign": {"agree": 2, "disagree": 0}, "on_each_pair's_order": {"agree": 0, "disagree": 0, "too_close_to_tell": 1}, "mean_difference": -0.34, "mean_absolute_difference_as_percent_of_the_mean_size": 11.8, "mean_absolute_difference_in_changes_between_members_as_percent_of_their_mean_size": null}, "RPBE against r²SCAN+rVV10": {"on_each_member's_sign": {"agree": 2, "disagree": 0}, "on_each_pair's_order": {"agree": 0, "disagree": 0, "too_close_to_tell": 1}, "mean_difference": -0.405, "mean_absolute_difference_as_percent_of_the_mean_size": 14.1, "mean_absolute_difference_in_changes_between_members_as_percent_of_their_mean_size": null}, "ωB97M-V on a cluster against r²SCAN+rVV10": {"on_each_member's_sign": {"agree": 2, "disagree": 0}, "on_each_pair's_order": {"agree": 0, "disagree": 0, "too_close_to_tell": 1}, "mean_difference": 0.03, "mean_absolute_difference_as_percent_of_the_mean_size": 1.0, "mean_absolute_difference_in_changes_between_members_as_percent_of_their_mean_size": null}}}, {"quantity": "the reaction energy, in eV", "methods_and_checks": ["Plane-wave PAW DFT on slabs in VASP 6.6.1, with no zero-point terms. A learned potential proposed the structures, r²SCAN+rVV10 converged them, and any other method is a single point on those. This sort of step missed our check against measurements. Against 6 measured barriers to the desorption of H₂ from Si, Ge and diamond, and of HCl and HBr from Ge, with zero-point terms added and the lowest of our mechanisms for each, r²SCAN+rVV10 was off by 0.33 eV on average (15% of their mean size), and too high in 4. On the same structures the error was 0.34 eV (15%) in HSE06-D3(BJ), 0.43 eV (19%) in rev-vdW-DF2, 0.49 eV (21%) in RPBE. Of 8 differences over 0.3 eV between those cases, r²SCAN+rVV10 had the right sign in 8, and was off by 0.63 eV (39%) on average. Most of the references rest on desorption peaks with an assumed prefactor, and are uncertain by about 15%. The largest misses, on diamond, are each for one mechanism. These checks, and any counts of repeated searches, are from calculations in our DFT code, another code. On our DFT code's structures for 81 cases, VASP's barriers and energies differed from that code's by a mean 0.016 eV in r²SCAN+rVV10 (1.4% of their mean size), by 0.009 eV or less in HSE06-D3(BJ) and RPBE (under 1%), and by 0.031 eV in rev-vdW-DF2 (3%). In the 38 quickest of 64 cases that were repeated whole, r²SCAN+rVV10's values differed by a median 0.013 eV (1%). But three of those searches ended with another path or site, and had values up to fourfold, or 1.5 eV, apart. RPBE has no dispersion term, so can put a state that dispersion binds, as it does a large adsorbed molecule, far too high. The methods' agreement is therefore also counted without it. A value “on a cluster” is a hybrid's on the slab, corrected to the named method on a cluster that is cut from it, and so isn't independent of that hybrid's."], "members": [{"member": "(001)-2×1, at the two atoms of one dimer (Si–F and Ge–H)", "r²SCAN+rVV10": 2.87, "HSE06-D3(BJ)": 2.7, "rev-vdW-DF2": 2.52, "RPBE": 2.27, "ωB97M-V on a cluster": 2.9}, {"member": "(110), at two bonded surface atoms (Si–F and Ge–H)", "r²SCAN+rVV10": 2.89, "CCSD(T) on a cluster": 2.85, "HSE06-D3(BJ)": 2.71, "rev-vdW-DF2": 2.54, "RPBE": 2.26, "ωB97M-V on a cluster": 2.9}], "agreement": {"margin": 0.03, "all methods but RPBE and ωB97M-V on a cluster and CCSD(T) on a cluster": {"on_each_member's_sign": {"agree": 2, "disagree": 0}, "on_each_pair's_order": {"agree": 0, "disagree": 0, "too_close_to_tell": 1}}, "all methods": {"on_each_member's_sign": {"agree": 2, "disagree": 0}, "on_each_pair's_order": {"agree": 0, "disagree": 0, "too_close_to_tell": 1}}, "HSE06-D3(BJ) against r²SCAN+rVV10": {"on_each_member's_sign": {"agree": 2, "disagree": 0}, "on_each_pair's_order": {"agree": 0, "disagree": 0, "too_close_to_tell": 1}, "mean_difference": -0.175, "mean_absolute_difference_as_percent_of_the_mean_size": 6.1, "mean_absolute_difference_in_changes_between_members_as_percent_of_their_mean_size": null}, "rev-vdW-DF2 against r²SCAN+rVV10": {"on_each_member's_sign": {"agree": 2, "disagree": 0}, "on_each_pair's_order": {"agree": 0, "disagree": 0, "too_close_to_tell": 1}, "mean_difference": -0.35, "mean_absolute_difference_as_percent_of_the_mean_size": 12.2, "mean_absolute_difference_in_changes_between_members_as_percent_of_their_mean_size": null}, "RPBE against r²SCAN+rVV10": {"on_each_member's_sign": {"agree": 2, "disagree": 0}, "on_each_pair's_order": {"agree": 0, "disagree": 0, "too_close_to_tell": 1}, "mean_difference": -0.615, "mean_absolute_difference_as_percent_of_the_mean_size": 21.4, "mean_absolute_difference_in_changes_between_members_as_percent_of_their_mean_size": null}, "ωB97M-V on a cluster against r²SCAN+rVV10": {"on_each_member's_sign": {"agree": 2, "disagree": 0}, "on_each_pair's_order": {"agree": 0, "disagree": 0, "too_close_to_tell": 1}, "mean_difference": 0.02, "mean_absolute_difference_as_percent_of_the_mean_size": 0.7, "mean_absolute_difference_in_changes_between_members_as_percent_of_their_mean_size": null}}}]}